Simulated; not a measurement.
{"fragment": "CH2CHCHC", "formula": "C4H4", "face": "Ir(111)", "about": "Part of a network of reactions for the thermal atomic layer deposition of Ir on itself. The slab was cut from the crystal at rev-vdW-DF2's lattice (a = 3.859 Å), and is 11.1 Å thick, with its lowest 67% of atoms held. In rev-vdW-DF2's tests of this slab with Cl, CO and an adatom, a finer k-mesh than the energies' moved an energy of adsorption by up to 0.02 eV (1.0%), a wider cell (where the site was the same) by 0.05 eV (2.3%), and more held layers by 0.06 eV (2.9%), where the percentages are of those energies' mean size.", "method": "Plane-wave PAW DFT. rev-vdW-DF2 made the structures and vibrations, from starts that learned potentials proposed, and r²SCAN+rVV10, optB88-vdW and RPBE are single points on those structures. optB88-vdW is close kin to rev-vdW-DF2, so their agreement shows little, and RPBE has no dispersion, so it binds large fragments too weakly. A star marks what is adsorbed. Each fragment is alone in its cell on a clean face, where a film that grows is crowded and rough. Energies are electronic, with no zero-point energy unless they say so. The slab is Ir96, with its lowest 64 atoms held, in a cell of 1.03 nm² by 27.5 Å, with a dipole correction. Its k-mesh is 2×2 shifted for structures and 3×3 shifted for energies, which are extrapolated from a Gaussian smearing of 0.2 eV. Each energy had a search for lower electronic states. rev-vdW-DF2's also tested for a magnet, and the other methods have spin only where it found one. Free molecules and solids were relaxed in rev-vdW-DF2 too, in cells and meshes of their own, and each method has one cutoff for them and the slab. Atoms count as bonded within 1.22 times the sum of their covalent radii plus 0.1 Å, and hollows of different stacking aren't told apart. Wavenumbers are with the slab held still, so by the reduced mass the stretch of a bond to one of its atoms is too low, by up to about half where that atom is much the lighter.", "search": "The learned potential PET-MAD relaxed 56 starts, which were made by docking it at random sites. It then tried 32 changes to the lowest. Another learned potential relaxed 96 more starts. DFT relaxed 5 of the proposed structures.", "known_errors": ["Against 9 binding energies of H, O and small molecules on Ru, Rh and Ir, derived from measurements, the mean absolute error was 0.33 eV (29% of the mean size) in rev-vdW-DF2, 0.49 (43%) in r²SCAN+rVV10, 0.33 (29%) in optB88-vdW and 0.29 (25%) in RPBE. In rev-vdW-DF2, all of them were too strong. RPBE's error is mostly that of NH₃ and two alkanes, which it binds too weakly or not at all. In rev-vdW-DF2, 7 differences between them of over 0.2 eV (0.61 on average) were 25% off, and 100% had the right sign. So rev-vdW-DF2 missed our pass mark (0.2 eV and 25%, with differences under 50% off and 85% right in sign). Trends between faces are barely tested. No measured case had a halogen, a precursor or a large ligand, or was on Mo or a compound.", "A random 75 early fragments were searched again, about three times as hard and from another seed. In rev-vdW-DF2 that found a state over 0.1 eV lower (3% of a mean formation energy) in 6 of them, by at most 0.8 eV. The larger ones among them had had about 50 to 65 starts on PET-MAD, where later ones have 112."], "formation_energy_eV": {"reaction": "4 CH4(g) → CH2CHCHC* + 6 H2(g)", "rev-vdW-DF2": 3.08, "r²SCAN+rVV10": 3.33, "optB88-vdW": 3.21, "RPBE": 4.61, "range": "1.53 eV, 43% of their mean size (0.25 eV without RPBE)", "signs": "agree"}, "in_rev-vdW-DF2": {"bonded": "C to 3 Ir; C to 1 Ir (×3)", "bonds_to_the_slab_Å": {"C1–Ir(s)": [1.99, 2.03, 2.11], "C2–Ir(s)": [2.18], "C4–Ir(s)": [2.28], "C6–Ir(s)": [2.17]}, "own_bonds_Å": {"C1–C2": 1.44, "C2–H3": 1.09, "C2–C4": 1.48, "C4–H5": 1.1, "C4–C6": 1.42, "C6–H7": 1.09, "C6–H8": 1.09}, "bader_charge_e": -0.33, "bader_charges_e": {"C1": -0.38, "C2": -0.06, "H3": 0.07, "C4": -0.06, "H5": 0.06, "C6": -0.08, "H7": 0.06, "H8": 0.06}, "work_function_eV": {"clean": 5.75, "with_it": 4.95}, "d_band_centre_of_the_bonded_atoms_when_clean_eV": -2.13, "largest_move_of_a_slab_atom_Å": 0.26, "wavenumbers_cm-1": "135 185 265 347 417 462 502 528 665 779 820 868 924 964 1045 1145 1207 1314 1359 1437 3016 3026 3042 3100", "poses_and_their_eV_above_it_on_the_structures_mesh": [["C to 3 Ir; C to 1 Ir (×3)", 0.0], ["C to 3 Ir; C to 1 Ir (×3)", 0.07], ["C to 3 Ir; C to 1 Ir (×3)", 0.09]], "structure_Å": "C1 0.00 0.00 1.28; C2 1.12 -0.38 2.10; H3 1.04 -1.25 2.76; C4 2.29 0.49 2.27; H5 3.18 -0.04 2.64; C6 2.32 1.92 2.35; H7 1.38 2.46 2.49; H8 3.20 2.38 2.81; Ir(s) -0.06 1.55 0.04; Ir(s) 1.40 -0.95 0.01; Ir(s) -1.41 -0.90 0.13; Ir(s) 2.73 1.48 0.26"}, "run_times": ["a search for a fragment's poses with the learned potential PET-MAD (104 atoms): 226 s on 16 vCPUs (AMD EPYC).", "relaxations with a learned potential, and not DFT (104 atoms): 19 s on one shared H100.", "rev-vdW-DF2 relaxation of a slab, 6 runs (96 to 104 atoms): 58 to 154 s each on 16 vCPUs (AMD EPYC).", "rev-vdW-DF2 single point on a slab, with a search for lower electronic states, 3 runs (96 to 104 atoms): 30 to 457 s each on 16 vCPUs (AMD EPYC).", "r²SCAN+rVV10 single point on a slab, with a search for lower electronic states, 2 runs (96 to 104 atoms): 206 to 240 s each on 16 vCPUs (AMD EPYC).", "optB88-vdW single point on a slab, with a search for lower electronic states, 2 runs (96 to 104 atoms): 52 to 67 s each on 16 vCPUs (AMD EPYC).", "RPBE single point on a slab, with a search for lower electronic states, 2 runs (96 to 104 atoms): 39 to 57 s each on 16 vCPUs (AMD EPYC).", "rev-vdW-DF2 force constants of an adsorbate by finite differences in the DFT code, 2 runs (104 atoms): 483 to 551 s each on 16 vCPUs (AMD EPYC)."]}